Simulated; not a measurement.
{"formula": "Mg2Ga2Se2S3", "space_group": "P-3m1", "property": "Seebeck coefficient against doping and temperature", "of": {"carriers": "holes"}, "method": {"name": "Boltzmann equation at a constant relaxation time, on r²SCAN's bands with spin–orbit coupling and without rVV10", "program": "The DFT code and BoltzTraP2 26.3.1", "known_error": "In our only tests with gaps over 1 eV in r²SCAN, on three oxides and TiCoSb, whose gaps reach 2.2 eV, it fell short of all 14 measured coefficients, typically by a third. Our checks add no k-points between the lines that a note describes, so a value can occasionally be off by several times what they show, above all where many bands cross near an edge, as in a supercell."}, "notes": ["Each mass is that of one parabolic band with as many holes and the same conductivity or Seebeck coefficient.", "While one sign of carrier conducts, the coefficient depends on how the relaxation time changes with energy, and not on its length. The second set of values has scattering in proportion to the density of states, which in doped crystals missed measurements by more, nearly always falling short, and sometimes had the wrong sign.", "Doping only moves the Fermi level in the static crystal's bands, which is crude at 10²¹ per cm³. Phonon drag and polarons are left out, and whether the crystal can be so doped or so heated isn't calculated.", "The remaining notes are on the crystal's structure and ground state.", "The gap in r²SCAN+rVV10 is typically 20 to 30% too narrow, by our tests."], "caution": "Some of these results are doubtful; see the notes after them.", "structure": {"cell": {"a": 3.777, "c": 15.534}, "sites": [["Mg", "2d", "1/3", "2/3", 0.0964], ["Ga", "2d", "1/3", "2/3", 0.6789], ["Se", "2d", "1/3", "2/3", 0.3934], ["S", "1a", 0, 0, 0], ["S", "2d", "1/3", "2/3", 0.8193]], "relaxed_in": "r²SCAN+rVV10", "starting_structure": "a calculated one, made by putting other elements into a structure from the Materials Project or the Crystallography Open Database and relaxing it with the learned potential PET-OMat"}, "values": {"net_doping_per_cm3": [1e+18, 1e+19, 1e+20, 1e+21], "seebeck_coefficient_microvolt_per_K": {"300 K": [619, 422, 241, 71], "600 K": [710, 511, 315, 123], "900 K": [753, 554, 356, 164]}, "seebeck_coefficient_with_scattering_by_density_of_states_microvolt_per_K": {"300 K": [540, 345, 182, 63], "600 K": [667, 470, 278, 96], "900 K": [711, 512, 316, 121]}, "seebeck_coefficient_by_axis_microvolt_per_K": {"a": {"300 K": [619, 422, 241, 70], "600 K": [709, 511, 314, 122], "900 K": [752, 554, 356, 163]}, "c": {"300 K": [616, 420, 236, 98], "600 K": [738, 540, 346, 171], "900 K": [828, 630, 434, 253]}}, "conductivity_over_relaxation_time_1e18_per_ohm_m_s": {"300 K": [0.012, 0.12, 1.1, 13], "600 K": [0.012, 0.12, 1.2, 13], "900 K": [0.012, 0.12, 1.2, 12]}, "conductivity_over_relaxation_time_by_axis_1e18_per_ohm_m_s": {"a": {"300 K": [0.018, 0.18, 1.7, 20], "600 K": [0.018, 0.18, 1.8, 19], "900 K": [0.018, 0.18, 1.8, 18]}, "c": {"300 K": [0.00028, 0.0028, 0.027, 0.32], "600 K": [0.00031, 0.0031, 0.031, 0.38], "900 K": [0.00039, 0.0039, 0.04, 0.47]}}, "fermi_level_below_the_valence_band_top_eV": {"300 K": [-0.12, -0.06, 0.01, 0.14], "600 K": [-0.29, -0.17, -0.05, 0.13], "900 K": [-0.49, -0.31, -0.12, 0.1]}, "conductivity_mass_in_electron_masses": {"300 K": [2.4, 2.4, 2.5, 2.1], "600 K": [2.3, 2.3, 2.3, 2.2], "900 K": [2.3, 2.3, 2.3, 2.3]}, "seebeck_mass_in_electron_masses": {"300 K": [2.6, 2.7, 2.9, 2.4], "600 K": [2.7, 2.7, 2.7, 2.3], "900 K": [2.5, 2.5, 2.5, 2.3]}, "highest_power_factor_over_relaxation_time_1e10_W_per_m_K2_s": {"300 K": 9.6, "600 K": 20, "900 K": 33}, "doping_at_that_power_factor_per_cm3": {"300 K": 4e+20, "600 K": 6e+20, "900 K": 1e+21}, "seebeck_coefficient_at_that_power_factor_microvolt_per_K": {"300 K": 140, "600 K": 163, "900 K": 164}, "gap_of_these_bands_eV": 1.98}, "ground_state": {"method": "r²SCAN+rVV10", "program": "dft", "energy_above_hull_meV_per_atom": 2, "magnetic_order": "none"}, "notes_on_the_results": {"notes": ["The bands have a gap of 1.98 eV, against a gap of 2.02 eV without spin–orbit coupling.", "The sums count the calculated bands' states within 1.2 eV of the band edges, with BoltzTraP2's limit on the Fermi function's argument (fd._FD_XMAX) set to 60. For the second set, our script finds the mean squared velocity at each energy in bins of 0.005 meV, on up to eight randomly shifted k-meshes.", "BoltzTraP2 interpolated the bands from 1,070 k-points that symmetry leaves distinct, and misses further points near the edges by about 1 meV. The crystal's lattice planes lie up to 15.5 Å apart, so each k-point near a band edge was put on a line of 16 across the zone, at right angles to those planes. As a check, the sums were repeated with lines of half as many, and with a Fourier series that is smoother from one line to the next, each time with other random shifts. That changes the given tables of Seebeck coefficients and conductivities by 2% or less, with a coefficient's size taken as at least 86 μV/K and at most 500.", "The values without an axis are for grains of all orientations side by side. It can conduct under 5% as well along c as it does at best, so the coefficient there is of little use.", "The highest power factor is sought among the dopings of 10¹⁷ to 10²¹ per cm³ that give the coefficient the carriers' own sign, and leave the Fermi level within 0.5 eV of the gap. At 900 K it is still rising at one of those limits."]}, "run_times": {"this_property": ["r²SCAN single point, 2 runs (9 atoms): 5 s (72 k-points) and 9 s (225 k-points) on 4 vCPUs (Intel Xeon 6975P-C).", "r²SCAN single point with band energies, 2 runs (9 atoms, 72 k-points): 4 s (bands at 3 k-points) and 7 s (bands at 38 k-points) on 4 vCPUs (Intel Xeon 6975P-C).", "r²SCAN+SOC single point with band energies, 3 runs (9 atoms, 72 k-points): from 9 s (bands at 27 k-points) to 20 s (bands at 96 k-points) on 16 vCPUs (AMD EPYC), summing to 41 s.", "r²SCAN+SOC single point with band energies (9 atoms, 72 k-points, bands at 3 k-points): 16 s on 4 vCPUs (AMD EPYC).", "r²SCAN+SOC single point with band energies, 4 runs (9 atoms, 72 k-points): from 32 s (bands at 237 k-points) to 2.0 min (bands at 236 k-points) on 16 vCPUs (Intel Xeon), summing to 4.5 min.", "BoltzTraP2, band interpolation and Boltzmann transport, 3 runs (9 atoms, 11 bands): from 37 s (542 irreducible k-points) to 55 s (1,070 irreducible k-points) on 4 vCPUs (AMD EPYC), summing to 2.4 min.", "Together these used 95 vCPU-minutes."]}}